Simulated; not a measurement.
{"material": "amorphous Sb₃₉Se₆₁", "family": "selector and phase-change alloys", "design": {"base": "Se", "second": "Sb", "second_percent": 39, "third": null, "third_percent": 0, "fourth": null, "fourth_percent": 0}, "nominal_atomic_percent": {"Sb": 39.0, "Se": 61.0}, "method": "One cell of this glass, which learned potentials quenched from the melt and DFT then relaxed. One cell's values scatter about the glass's. The melts were cooled under a load, which was chosen to bring six trial glasses near their measured densities. So fast a quench leaves more disorder than a real glass has, and the composition may really crystallise or unmix. VASP then calculated the cells in r²SCAN+rVV10 at one k-point, without spin. A cell counts as relaxed if no force is over 0.15 eV/Å. A learned potential proposes how the ions follow a strain or a field, and directions in which it slides are pinned. That can leave one cell's modulus a fifth too high. The moduli are Voigt's averages, an upper bound. Neighbours are counted within 0.4 Å of the sum of their covalent radii but not across four-membered rings, and their means are over the atoms. The mean bond length averages each kind of bond's median. The formation energy is from the elements' crystals and molecules, whose runs had their own cutoff and k-meshes, with no correction. The electrons' responses are plain r²SCAN's. The spectrum is of independent electrons on a finer mesh, with the empty bands raised by HSE06's shift. Tauc's line is fitted where α is 100,000 to 400,000 per cm. The index is at 1550 nm, from that spectrum alone. The index leaves out the defects' absorption, below the Tauc gap or under 0.25 eV in r²SCAN. A nearly gapless cell's index can be a fifth from the others'.", "check_against_measurements": {"summary": "Against measurements on chalcogenide films and glasses, this method's mean error, and its root-mean-square error in a change, were: density 3% low and 4% (32 cases, and 1 with no value); Young's modulus 14% low and 20% (32 cases); index 7% high and 11% (18 cases); dielectric constant κ 4% high and 24% (8 cases, and 2 with no value); Tauc gap 22% low and 29% (27 cases). Over amorphous materials of all sorts, they were 1% high and 2% for 50 bond lengths, and 1% high and 13% for 53 coordination numbers. Between like materials the Tauc gap did no better than predicting no change. There were too few cases to judge dielectric constant κ. No formation energy or thermal conductivity was compared.", "properties": {"density": {"bar": "met", "least_change_taken_as_resolved": "10%"}, "Young's modulus": {"bar": "missed, with an error in a change of 20%, against a bar of 13% and 44% for predicting no change", "least_change_taken_as_resolved": "22%"}, "refractive index": {"bar": "missed, with an error in a change of 11%, against a bar of 3.5% and 22% for predicting no change", "least_change_taken_as_resolved": "13%"}, "mean bond length": {"bar": "missed, with an error in a change of 2.7% among films, against a bar of 2% and 22% for predicting no change", "least_change_taken_as_resolved": "4%"}, "mean coordination number": {"bar": "missed, with an error in a change of 13% (15% among films), against a bar of 10% and 69% for predicting no change", "least_change_taken_as_resolved": "17%"}}, "failed": {"Tauc gap, between like materials": "an error in a change of 29%, against a bar of 9% and 24% for predicting no change"}}, "atoms_in_the_cell": {"Sb": 38, "Se": 60}, "density_g_per_cm3": 5.213, "youngs_modulus_gpa": 21.128, "mean_bond_length_angstrom": 2.644, "formation_energy_ev_per_atom": -0.184, "bulk_modulus_gpa": 16.177, "shear_modulus_gpa": 8.238, "failures": ["It gave no response to a field. Its gap in r²SCAN is under 0.25 eV, which is too narrow for a finite field."], "structure_from_the_learned_potential": {"cubic_cell_side_angstrom": 14.319, "positions_angstrom": {"Sb": [[6.79, 1.243, 7.247], [0.046, 8.266, 12.092], [11.565, 4.785, 8.095], [1.938, 13.009, 6.754], [6.861, 10.782, 8.76], [8.774, 6.217, 1.645], [11.578, 9.677, 0.317], [3.663, 13.348, 0.311], [6.734, 6.958, 6.819], [5.689, 13.125, 4.049], [13.943, 1.402, 9.306], [5.293, 9.161, 3.867], [1.105, 5.379, 14.204], [6.234, 13.273, 12.0], [1.049, 9.956, 4.764], [10.144, 12.885, 12.889], [1.234, 1.478, 12.852], [12.057, 9.223, 7.009], [14.181, 4.956, 5.681], [12.442, 13.067, 5.835], [9.521, 2.021, 10.189], [6.167, 3.383, 3.251], [7.716, 7.614, 11.255], [3.447, 6.616, 10.9], [3.644, 10.289, 11.217], [2.32, 2.329, 2.341], [0.236, 12.048, 10.426], [13.022, 2.29, 1.404], [3.324, 2.738, 7.521], [1.231, 9.914, 0.983], [12.078, 7.284, 3.723], [10.819, 9.007, 10.666], [6.462, 4.217, 9.724], [10.499, 12.342, 8.968], [5.13, 5.74, 0.387], [9.353, 14.259, 2.007], [3.228, 8.153, 7.385], [10.166, 3.158, 4.37]], "Se": [[0.241, 0.261, 5.587], [0.687, 7.947, 6.394], [7.103, 3.264, 0.719], [12.542, 10.585, 12.296], [2.995, 3.031, 14.182], [13.613, 11.521, 7.61], [12.269, 3.041, 6.199], [10.864, 6.837, 5.967], [1.55, 2.705, 10.564], [9.398, 11.159, 0.352], [11.4, 4.731, 2.73], [6.709, 7.732, 0.953], [7.772, 5.372, 3.949], [11.293, 0.85, 3.656], [3.079, 5.653, 8.531], [13.325, 7.1, 14.268], [9.924, 7.667, 12.716], [5.608, 1.763, 9.633], [8.085, 13.272, 9.163], [11.543, 14.116, 0.365], [12.433, 9.946, 4.54], [6.823, 11.17, 2.858], [4.461, 6.704, 5.503], [0.35, 4.068, 2.557], [4.616, 12.0, 9.472], [0.584, 0.456, 1.56], [8.311, 3.882, 11.536], [11.877, 3.2, 10.277], [9.871, 10.775, 7.01], [9.904, 8.355, 2.655], [12.806, 7.463, 10.185], [1.044, 5.735, 11.544], [3.844, 0.452, 6.223], [9.194, 2.561, 1.545], [9.183, 7.241, 9.165], [7.791, 0.23, 4.572], [1.746, 9.44, 9.651], [2.032, 3.615, 5.38], [5.57, 3.47, 6.352], [14.152, 5.106, 8.263], [1.969, 11.879, 12.45], [1.415, 8.192, 2.954], [3.823, 10.417, 5.656], [5.209, 0.352, 1.992], [4.582, 0.794, 12.655], [13.182, 14.227, 11.303], [8.775, 2.978, 7.846], [13.342, 11.193, 1.608], [8.173, 0.181, 13.377], [3.182, 7.325, 14.197], [5.645, 8.176, 8.95], [4.781, 4.563, 11.728], [5.425, 11.609, 13.841], [4.156, 4.964, 2.732], [7.393, 9.014, 5.409], [2.729, 11.542, 2.29], [11.195, 0.161, 7.648], [13.611, 3.221, 13.297], [7.725, 10.289, 11.181], [1.844, 13.854, 9.238]]}}, "structure_relaxed_by_dft": {"cubic_cell_side_angstrom": 14.395, "positions_angstrom": {"Sb": [[6.73, 1.229, 7.283], [0.086, 8.368, 12.111], [11.547, 4.802, 8.104], [1.923, 13.177, 6.598], [7.079, 10.813, 8.915], [8.798, 6.272, 1.635], [11.674, 9.72, 0.399], [3.648, 13.292, 0.355], [6.845, 6.965, 6.868], [5.6, 13.196, 4.088], [13.975, 1.505, 9.324], [5.327, 9.195, 3.984], [1.198, 5.436, 14.207], [6.225, 13.34, 12.126], [0.948, 9.951, 4.811], [10.134, 12.874, 13.061], [1.121, 1.501, 12.926], [12.089, 9.239, 7.055], [14.241, 5.019, 5.71], [12.518, 13.201, 5.825], [9.57, 1.967, 10.243], [6.195, 3.488, 3.262], [7.806, 7.6, 11.394], [3.511, 6.676, 10.97], [3.758, 10.4, 11.118], [2.395, 2.393, 2.313], [0.258, 12.196, 10.286], [13.172, 2.354, 1.513], [3.29, 2.812, 7.539], [1.265, 9.955, 1.006], [12.139, 7.172, 3.726], [10.893, 9.182, 10.874], [6.497, 4.125, 9.817], [10.689, 12.36, 9.003], [5.211, 5.816, 0.391], [9.367, 14.29, 2.062], [3.327, 8.157, 7.429], [10.136, 3.146, 4.35]], "Se": [[0.172, 0.408, 5.584], [0.811, 7.936, 6.458], [7.096, 3.303, 0.755], [12.617, 10.66, 12.451], [3.008, 3.032, 14.2], [13.797, 11.549, 7.452], [12.245, 3.109, 6.183], [10.903, 6.858, 6.004], [1.5, 2.726, 10.658], [9.459, 11.143, 0.49], [11.414, 4.703, 2.688], [6.736, 7.843, 1.036], [7.83, 5.441, 3.975], [11.28, 0.834, 3.715], [2.968, 5.749, 8.597], [13.578, 7.277, 14.371], [10.014, 7.661, 12.807], [5.581, 1.677, 9.74], [8.274, 13.225, 9.315], [11.527, 14.156, 0.428], [12.558, 9.853, 4.569], [6.836, 11.241, 2.999], [4.521, 6.71, 5.569], [0.424, 4.153, 2.548], [4.827, 12.117, 9.45], [0.676, 0.493, 1.57], [8.376, 3.812, 11.619], [11.925, 3.174, 10.313], [10.016, 10.889, 6.962], [10.008, 8.349, 2.687], [12.844, 7.611, 10.249], [1.068, 5.846, 11.552], [3.809, 0.593, 6.159], [9.206, 2.512, 1.553], [9.094, 7.442, 9.185], [7.646, 0.299, 4.588], [1.966, 9.548, 9.375], [2.085, 3.806, 5.408], [5.598, 3.515, 6.495], [14.135, 5.098, 8.291], [1.992, 11.913, 12.329], [1.474, 8.237, 2.962], [3.827, 10.363, 5.911], [5.196, 0.274, 1.941], [4.496, 0.739, 12.664], [13.273, 14.267, 11.276], [8.744, 2.936, 7.938], [13.468, 11.248, 1.661], [8.144, 0.077, 13.573], [3.227, 7.366, 14.223], [5.624, 8.211, 8.908], [4.748, 4.572, 11.774], [5.378, 11.573, 13.842], [4.185, 5.091, 2.717], [7.432, 9.082, 5.508], [2.826, 11.586, 2.325], [11.352, 0.15, 7.753], [13.611, 3.254, 13.444], [7.643, 10.254, 11.419], [1.863, 13.935, 9.109]]}}, "run_times": ["melt and quench on a learned NEP in LAMMPS, and an anneal on PET-MAD-S 1.6, 6 runs (98 to 102 atoms): 840 to 1,170 s each on 4 vCPUs (AMD EPYC).", "r²SCAN+rVV10 relaxation in VASP, 5 runs (98 to 102 atoms): 465 to 1,906 s each on 16 vCPUs (AMD EPYC).", "r²SCAN response to a field in VASP, 2 runs (98 to 102 atoms): 1,559 to 2,605 s each on 16 vCPUs (AMD EPYC, Intel Xeon).", "r²SCAN+rVV10 force constants in VASP, 2 runs (98 to 102 atoms): 372 to 400 s each on 16 vCPUs (AMD EPYC, Intel Xeon).", "r²SCAN+rVV10 elastic constants in VASP, 5 runs (98 to 102 atoms): 794 to 1,509 s each on 16 vCPUs (AMD EPYC).", "HSE06 levels in VASP, 4 runs (98 to 102 atoms): 148 to 267 s each on 16 vCPUs (AMD EPYC).", "r²SCAN optical spectrum in VASP, 4 runs (98 to 102 atoms): 408 to 550 s each on 16 vCPUs (AMD EPYC).", "r²SCAN response to a field in VASP, with no result, 2 runs: 113 to 163 s each on 16 vCPUs (AMD EPYC)."]}